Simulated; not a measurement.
{"material": "amorphous Ho₂O₃ on 4H-SiC", "family": "amorphous insulators on GaN and silicon carbide", "design": {"channel": "4H-SiC", "host": "Ho", "guest": null, "share": 0.5, "nitrogen": 0}, "what": "one periodic stack of partly crystallised Ho₂O₃ and 4H-SiC(0001), with two interfaces", "formula": "Ho36C120H24O66Si120", "method": "Quenched from the melt with the learned potential PET-MAD, and partly relaxed in r²SCAN (our DFT code) with the channel's inner planes held. The barriers use this stack's line-up, HSE06 edges for the channel, and dielectric-dependent PBE0 edges for the vibrating glass. The channel is two mirrored halves, whose backs are capped with hydrogen and face each other across a gap.", "check_against_measurements": {"summary": "Barriers for holes were compared with 18 photoemission values from three groups, mostly of simple oxides on GaN. A change of insulator within one group's values was 0.63 eV off, against 1.03 eV for predicting no change, but among the metal oxides alone it was hardly better than predicting no change. Barriers for electrons failed the same check (1.6 eV off, no better than no change), and oxynitrides, the interface's own dipole and the other properties are unchecked.", "properties": {"barrier for holes": {"bar": "missed, with an error in a change of 0.63 eV, where 0.5 was allowed and predicting no change gives 1.03", "least_change_taken_as_resolved": "0.65 eV"}}, "failed": {"barrier for electrons": "an error in a change of 1.63 eV, against a bar of 0.50 and 1.60 for predicting no change"}}, "known_limit": "Against 12 measured cases on GaN and SiC, ten of this method's conduction edges were within about 0.8 eV, as often high as low. MgO's was about 3 eV too low, and that of an oxide of Al and Ti 1.5 eV too high. So a change in the barrier for electrons between insulators was no better than predicting none. Where our DFT code holds a lanthanide's 4f shell in the core, it uses pslibrary's PAW files with an added f projector. That projector was set by agreement with VASP, so a repeat in VASP isn't wholly independent.", "caveats": ["The learned potential treated Ho as Y. DFT has Ho with its 4f shell in the core, so the edges leave out any 4f levels.", "By our own rule, a cell is partly crystallised if its cations' strongest Bragg peak is over half a perfect crystal's. Glassy ones have 0.15 to 0.4 of it, and some lie between.", "The hybrid's gaps of these glasses can miss those of real films by about 2 eV either way. Silica's is 9.9 eV against a measured 8.9 (Afanas'ev and Stesmans, 2000), and MgO's barriers on GaN are 2.3 eV for holes and 0.1 for electrons, against a measured 1.2 and 2.8 (Supardan and colleagues, 2019)."], "caution": "Some of these results are doubtful; see the notes after them.", "quench_ps": 13.8, "partly_crystallised": true, "strongest_bragg_peak_of_the_cations": 0.628, "barriers_ev": {"electrons": -0.613, "holes": 2.72}, "r2scan_gap_at_one_k_point_ev": 1.56, "largest_force_left_ev_angstrom": 0.159, "structure_from_learned_potential": {"lattice_angstrom": [[9.228, 5.328, 0.0], [-9.228, 5.328, 0.0], [0.0, 0.0, 45.201]], "sites_fractional": [["Si", 0.9957, 0.5044, 0.6058], ["Si", 0.157, 0.8309, 0.606], ["Si", 0.9941, 0.996, 0.6071], ["Si", 0.1666, 0.3323, 0.6073], ["Si", 0.3288, 0.67, 0.6077], ["Si", 0.3339, 0.1688, 0.6072], ["Si", 0.4973, 0.5064, 0.6072], ["Si", 0.6642, 0.8377, 0.6064], ["Si", 0.494, 0.9966, 0.6048], ["Si", 0.6641, 0.3304, 0.608], ["Si", 0.8221, 0.6627, 0.6062], ["Si", 0.8378, 0.1707, 0.6061], ["C", 0.1637, 0.6683, 0.5924], ["C", 0.3278, 0.9994, 0.5927], ["C", 0.1648, 0.1652, 0.5932], ["C", 0.3296, 0.502, 0.5935], ["C", 0.4953, 0.8321, 0.5918], ["C", 0.4998, 0.337, 0.5937], ["C", 0.6616, 0.6692, 0.5921], ["C", 0.8326, 0.0025, 0.5924], ["C", 0.6652, 0.1654, 0.593], ["C", 0.8271, 0.4976, 0.5924], ["C", 0.992, 0.8297, 0.5923], ["C", 0.0021, 0.3382, 0.5928], ["Si", 0.1665, 0.667, 0.5507], ["Si", 0.3319, 0.9998, 0.5507], ["Si", 0.1664, 0.1664, 0.5512], ["Si", 0.3327, 0.5005, 0.5512], ["Si", 0.499, 0.8326, 0.5505], ["Si", 0.5002, 0.3344, 0.5513], ["Si", 0.6657, 0.667, 0.5507], ["Si", 0.8333, 0.0004, 0.5508], ["Si", 0.6667, 0.1667, 0.5509], ["Si", 0.8318, 0.4992, 0.5507], ["Si", 0.9984, 0.8327, 0.5507], ["Si", 0.0008, 0.3343, 0.5508], ["C", 0.1667, 0.5, 0.5368], ["C", 0.3333, 0.8333, 0.5368], ["C", 0.1667, 1.0, 0.5368], ["C", 0.3333, 0.3333, 0.5368], ["C", 0.5, 0.6667, 0.5368], ["C", 0.5, 0.1667, 0.5368], ["C", 0.6667, 0.5, 0.5368], ["C", 0.8333, 0.8333, 0.5368], ["C", 0.6667, 1.0, 0.5368], ["C", 0.8333, 0.3333, 0.5368], ["C", 0.0, 0.6667, 0.5368], ["C", 0.0, 0.1667, 0.5368], ["Si", 0.1667, 0.5, 0.4949], ["Si", 0.3333, 0.8333, 0.4949], ["Si", 0.1667, 1.0, 0.4949], ["Si", 0.3333, 0.3333, 0.4949], ["Si", 0.5, 0.6667, 0.4949], ["Si", 0.5, 0.1667, 0.4949], ["Si", 0.6667, 0.5, 0.4949], ["Si", 0.8333, 0.8333, 0.4949], ["Si", 0.6667, 1.0, 0.4949], ["Si", 0.8333, 0.3333, 0.4949], ["Si", 0.0, 0.6667, 0.4949], ["Si", 0.0, 0.1667, 0.4949], ["C", 0.1667, 0.6667, 0.4809], ["C", 0.3333, 0.0, 0.4809], ["C", 0.1667, 0.1667, 0.4809], ["C", 0.3333, 0.5, 0.4809], ["C", 0.5, 0.8333, 0.4809], ["C", 0.5, 0.3333, 0.4809], ["C", 0.6667, 0.6667, 0.4809], ["C", 0.8333, 0.0, 0.4809], ["C", 0.6667, 0.1667, 0.4809], ["C", 0.8333, 0.5, 0.4809], ["C", 0.0, 0.8333, 0.4809], ["C", 0.0, 0.3333, 0.4809], ["Si", 0.1667, 0.6667, 0.4392], ["Si", 0.3333, 0.0, 0.4392], ["Si", 0.1667, 0.1667, 0.4392], ["Si", 0.3333, 0.5, 0.4392], ["Si", 0.5, 0.8333, 0.4392], ["Si", 0.5, 0.3333, 0.4392], ["Si", 0.6667, 0.6667, 0.4392], ["Si", 0.8333, 0.0, 0.4392], ["Si", 0.6667, 0.1667, 0.4392], ["Si", 0.8333, 0.5, 0.4392], ["Si", 0.0, 0.8333, 0.4392], ["Si", 0.0, 0.3333, 0.4392], ["C", 1.0, 0.5, 0.4254], ["C", 0.1667, 0.8333, 0.4254], ["C", 0.0, 0.0, 0.4254], ["C", 0.1667, 0.3333, 0.4254], ["C", 0.3333, 0.6667, 0.4254], ["C", 0.3333, 0.1667, 0.4254], ["C", 0.5, 0.5, 0.4254], ["C", 0.6667, 0.8333, 0.4254], ["C", 0.5, 1.0, 0.4254], ["C", 0.6667, 0.3333, 0.4254], ["C", 0.8333, 0.6667, 0.4254], ["C", 0.8333, 0.1667, 0.4254], ["Si", 1.0, 0.5, 0.3835], ["Si", 0.1667, 0.8333, 0.3835], ["Si", 0.0, 0.0, 0.3835], ["Si", 0.1667, 0.3333, 0.3835], ["Si", 0.3333, 0.6667, 0.3835], ["Si", 0.3333, 0.1667, 0.3835], ["Si", 0.5, 0.5, 0.3835], ["Si", 0.6667, 0.8333, 0.3835], ["Si", 0.5, 1.0, 0.3835], ["Si", 0.6667, 0.3333, 0.3835], ["Si", 0.8333, 0.6667, 0.3835], ["Si", 0.8333, 0.1667, 0.3835], ["C", 0.1667, 0.6667, 0.3695], ["C", 0.3333, 0.0, 0.3695], ["C", 0.1667, 0.1667, 0.3695], ["C", 0.3333, 0.5, 0.3695], ["C", 0.5, 0.8333, 0.3695], ["C", 0.5, 0.3333, 0.3695], ["C", 0.6667, 0.6667, 0.3695], ["C", 0.8333, 0.0, 0.3695], ["C", 0.6667, 0.1667, 0.3695], ["C", 0.8333, 0.5, 0.3695], ["C", 0.0, 0.8333, 0.3695], ["C", 0.0, 0.3333, 0.3695], ["H", 0.1667, 0.6667, 0.3458], ["H", 0.3333, 0.0, 0.3458], ["H", 0.1667, 0.1667, 0.3458], ["H", 0.3333, 0.5, 0.3458], ["H", 0.5, 0.8333, 0.3458], ["H", 0.5, 0.3333, 0.3458], ["H", 0.6667, 0.6667, 0.3458], ["H", 0.8333, 0.0, 0.3458], ["H", 0.6667, 0.1667, 0.3458], ["H", 0.8333, 0.5, 0.3458], ["H", 0.0, 0.8333, 0.3458], ["H", 0.0, 0.3333, 0.3458], ["Si", 0.9984, 0.5007, 0.9999], ["Si", 0.173, 0.8397, 0.9995], ["Si", 0.0032, 0.0025, 0.9995], ["Si", 0.1665, 0.3355, 0.9989], ["Si", 0.3359, 0.6712, 0.9976], ["Si", 0.338, 0.1692, 0.0003], ["Si", 0.5043, 0.5022, 0.9989], ["Si", 0.6684, 0.8349, 1.0], ["Si", 0.5054, 0.007, 0.0003], ["Si", 0.6688, 0.3372, 0.001], ["Si", 0.8441, 0.6742, 0.0003], ["Si", 0.8331, 0.1675, 0.0008], ["C", 0.1693, 0.6692, 0.0126], ["C", 0.3375, 0.0031, 0.0144], ["C", 0.1688, 0.1699, 0.0132], ["C", 0.3363, 0.5038, 0.012], ["C", 0.5011, 0.8356, 0.0131], ["C", 0.5024, 0.3374, 0.0143], ["C", 0.6707, 0.6685, 0.0131], ["C", 0.8354, 0.0008, 0.0139], ["C", 0.6694, 0.1711, 0.0148], ["C", 0.8352, 0.5037, 0.0145], ["C", 0.007, 0.8394, 0.0142], ["C", 0.0013, 0.3348, 0.0138], ["Si", 0.1675, 0.6672, 0.055], ["Si", 0.3339, 0.0003, 0.0558], ["Si", 0.1667, 0.1672, 0.0553], ["Si", 0.3339, 0.5008, 0.0549], ["Si", 0.4996, 0.8333, 0.0553], ["Si", 0.5003, 0.3343, 0.0558], ["Si", 0.6672, 0.6666, 0.0553], ["Si", 0.8338, 1.0, 0.0556], ["Si", 0.667, 0.1674, 0.0561], ["Si", 0.8336, 0.5007, 0.0559], ["Si", 0.0014, 0.8345, 0.0557], ["Si", 0.0004, 0.3335, 0.0555], ["C", 0.1667, 0.5, 0.0695], ["C", 0.3333, 0.8333, 0.0695], ["C", 0.1667, 1.0, 0.0695], ["C", 0.3333, 0.3333, 0.0695], ["C", 0.5, 0.6667, 0.0695], ["C", 0.5, 0.1667, 0.0695], ["C", 0.6667, 0.5, 0.0695], ["C", 0.8333, 0.8333, 0.0695], ["C", 0.6667, 1.0, 0.0695], ["C", 0.8333, 0.3333, 0.0695], ["C", 0.0, 0.6667, 0.0695], ["C", 0.0, 0.1667, 0.0695], ["Si", 0.1667, 0.5, 0.1114], ["Si", 0.3333, 0.8333, 0.1114], ["Si", 0.1667, 1.0, 0.1114], ["Si", 0.3333, 0.3333, 0.1114], ["Si", 0.5, 0.6667, 0.1114], ["Si", 0.5, 0.1667, 0.1114], ["Si", 0.6667, 0.5, 0.1114], ["Si", 0.8333, 0.8333, 0.1114], ["Si", 0.6667, 1.0, 0.1114], ["Si", 0.8333, 0.3333, 0.1114], ["Si", 0.0, 0.6667, 0.1114], ["Si", 0.0, 0.1667, 0.1114], ["C", 0.1667, 0.6667, 0.1254], ["C", 0.3333, 0.0, 0.1254], ["C", 0.1667, 0.1667, 0.1254], ["C", 0.3333, 0.5, 0.1254], ["C", 0.5, 0.8333, 0.1254], ["C", 0.5, 0.3333, 0.1254], ["C", 0.6667, 0.6667, 0.1254], ["C", 0.8333, 0.0, 0.1254], ["C", 0.6667, 0.1667, 0.1254], ["C", 0.8333, 0.5, 0.1254], ["C", 0.0, 0.8333, 0.1254], ["C", 0.0, 0.3333, 0.1254], ["Si", 0.1667, 0.6667, 0.1671], ["Si", 0.3333, 0.0, 0.1671], ["Si", 0.1667, 0.1667, 0.1671], ["Si", 0.3333, 0.5, 0.1671], ["Si", 0.5, 0.8333, 0.1671], ["Si", 0.5, 0.3333, 0.1671], ["Si", 0.6667, 0.6667, 0.1671], ["Si", 0.8333, 0.0, 0.1671], ["Si", 0.6667, 0.1667, 0.1671], ["Si", 0.8333, 0.5, 0.1671], ["Si", 0.0, 0.8333, 0.1671], ["Si", 0.0, 0.3333, 0.1671], ["C", 1.0, 0.5, 0.1809], ["C", 0.1667, 0.8333, 0.1809], ["C", 0.0, 0.0, 0.1809], ["C", 0.1667, 0.3333, 0.1809], ["C", 0.3333, 0.6667, 0.1809], ["C", 0.3333, 0.1667, 0.1809], ["C", 0.5, 0.5, 0.1809], ["C", 0.6667, 0.8333, 0.1809], ["C", 0.5, 1.0, 0.1809], ["C", 0.6667, 0.3333, 0.1809], ["C", 0.8333, 0.6667, 0.1809], ["C", 0.8333, 0.1667, 0.1809], ["Si", 1.0, 0.5, 0.2228], ["Si", 0.1667, 0.8333, 0.2228], ["Si", 0.0, 0.0, 0.2228], ["Si", 0.1667, 0.3333, 0.2228], ["Si", 0.3333, 0.6667, 0.2228], ["Si", 0.3333, 0.1667, 0.2228], ["Si", 0.5, 0.5, 0.2228], ["Si", 0.6667, 0.8333, 0.2228], ["Si", 0.5, 1.0, 0.2228], ["Si", 0.6667, 0.3333, 0.2228], ["Si", 0.8333, 0.6667, 0.2228], ["Si", 0.8333, 0.1667, 0.2228], ["C", 0.1667, 0.6667, 0.2368], ["C", 0.3333, 0.0, 0.2368], ["C", 0.1667, 0.1667, 0.2368], ["C", 0.3333, 0.5, 0.2368], ["C", 0.5, 0.8333, 0.2368], ["C", 0.5, 0.3333, 0.2368], ["C", 0.6667, 0.6667, 0.2368], ["C", 0.8333, 0.0, 0.2368], ["C", 0.6667, 0.1667, 0.2368], ["C", 0.8333, 0.5, 0.2368], ["C", 0.0, 0.8333, 0.2368], ["C", 0.0, 0.3333, 0.2368], ["H", 0.1667, 0.6667, 0.2604], ["H", 0.3333, 0.0, 0.2604], ["H", 0.1667, 0.1667, 0.2604], ["H", 0.3333, 0.5, 0.2604], ["H", 0.5, 0.8333, 0.2604], ["H", 0.5, 0.3333, 0.2604], ["H", 0.6667, 0.6667, 0.2604], ["H", 0.8333, 0.0, 0.2604], ["H", 0.6667, 0.1667, 0.2604], ["H", 0.8333, 0.5, 0.2604], ["H", 0.0, 0.8333, 0.2604], ["H", 0.0, 0.3333, 0.2604], ["Ho", 0.3152, 0.8819, 0.6741], ["O", 0.494, 0.5532, 0.7093], ["Ho", 0.3241, 0.9263, 0.8054], ["O", 0.1608, 0.703, 0.9099], ["O", 0.4945, 0.1645, 0.792], ["O", 0.77, 0.3978, 0.9069], ["Ho", 0.3269, 0.0885, 0.7333], ["O", 0.9627, 0.2208, 0.8105], ["O", 0.658, 0.3138, 0.6446], ["O", 0.914, 0.6493, 0.7504], ["Ho", 0.5361, 0.3874, 0.6739], ["Ho", 0.9229, 0.2319, 0.8623], ["O", 0.8266, 0.5681, 0.8488], ["O", 0.8199, 0.1561, 0.965], ["Ho", 0.7149, 0.5237, 0.9354], ["Ho", 0.025, 0.3745, 0.6712], ["O", 0.8011, 0.6449, 0.6419], ["O", 0.5714, 0.7284, 0.855], ["O", 0.6143, 0.5246, 0.7827], ["Ho", 0.6829, 0.1949, 0.9319], ["O", 0.6644, 0.831, 0.9638], ["Ho", 0.8106, 0.773, 0.8653], ["O", 0.8682, 0.6869, 0.9644], ["Ho", 0.8672, 0.6087, 0.7989], ["O", 0.0819, 0.239, 0.7049], ["O", 0.3184, 0.8957, 0.7576], ["Ho", 0.4103, 0.3112, 0.801], ["O", 0.27, 0.236, 0.7625], ["O", 0.6404, 0.7985, 0.7569], ["O", 0.9892, 0.4936, 0.9643], ["Ho", 0.1168, 0.4626, 0.8037], ["O", 0.3505, 0.2565, 0.7029], ["O", 0.1012, 0.4627, 0.8561], ["O", 0.9991, 0.9979, 0.9629], ["O", 0.1659, 0.3224, 0.6439], ["O", 0.2069, 0.0515, 0.8202], ["O", 0.1726, 0.5021, 0.7561], ["Ho", 0.1548, 0.6849, 0.7395], ["O", 0.8613, 0.1815, 0.9074], ["O", 0.9903, 0.5165, 0.6422], ["Ho", 0.8337, 0.0008, 0.9346], ["O", 0.3174, 0.8801, 0.8544], ["O", 0.1398, 0.8186, 0.6425], ["O", 0.7259, 0.4926, 0.7049], ["O", 0.5716, 0.5074, 0.897], ["O", 0.3448, 0.1758, 0.6437], ["Ho", 0.304, 0.2922, 0.934], ["O", 0.8243, 0.8006, 0.8119], ["O", 0.1116, 0.6802, 0.8089], ["O", 0.8538, 0.4038, 0.785], ["O", 0.4828, 0.9886, 0.6411], ["Ho", 0.2783, 0.3907, 0.7303], ["O", 0.3123, 0.4912, 0.9087], ["Ho", 0.6458, 0.3619, 0.8682], ["Ho", 0.9937, 0.0303, 0.8135], ["O", 0.0235, 0.5465, 0.703], ["O", 0.1666, 0.3412, 0.9622], ["O", 0.495, 0.5202, 0.6437], ["Ho", 0.58, 0.7241, 0.8037], ["Ho", 0.5057, 0.7064, 0.6733], ["Ho", 0.266, 0.0579, 0.8696], ["Ho", 0.6635, 0.1185, 0.6696], ["O", 0.3507, 0.7498, 0.7074], ["Ho", 0.3634, 0.8881, 0.9308], ["Ho", 0.7083, 0.1751, 0.7985], ["Ho", 0.9541, 0.6662, 0.6723], ["O", 0.3469, 0.1743, 0.9649], ["O", 0.6588, 0.8452, 0.6418], ["O", 0.6687, 0.3413, 0.9647], ["O", 0.6711, 0.9402, 0.6992], ["Ho", 0.3949, 0.5002, 0.8634], ["O", 0.7988, 0.7873, 0.9144], ["O", 0.4853, 0.0662, 0.7049], ["O", 0.0423, 0.8411, 0.8769], ["O", 0.5538, 0.8809, 0.91], ["O", 0.8363, 0.2551, 0.701], ["O", 0.1623, 0.9277, 0.7015], ["O", 0.5141, 0.0199, 0.9642], ["Ho", 0.683, 0.6289, 0.7392], ["O", 0.1851, 0.8527, 0.9632], ["O", 0.4767, 0.0946, 0.8975], ["O", 0.855, 0.1894, 0.6423], ["Ho", 0.0929, 0.6744, 0.862], ["O", 0.5388, 0.9194, 0.8104], ["Ho", 0.5256, 0.9116, 0.7376], ["Ho", 0.5455, 0.9462, 0.8633], ["Ho", 0.037, 0.8575, 0.9291], ["O", 0.3381, 0.6762, 0.9598], ["O", 0.7298, 0.1225, 0.7532], ["Ho", 0.8313, 0.4064, 0.7335], ["O", 0.511, 0.5029, 0.9615], ["O", 0.9101, 0.0179, 0.8567], ["O", 0.4192, 0.3058, 0.8518], ["O", 0.9921, 0.9875, 0.6429], ["O", 0.3278, 0.6824, 0.6443], ["O", 0.178, 0.091, 0.9099], ["Ho", 0.1316, 0.5045, 0.9316], ["Ho", 0.1603, 0.1286, 0.6712], ["O", 0.7029, 0.1877, 0.8494], ["Ho", 0.8611, 0.089, 0.7229], ["Ho", 0.5278, 0.678, 0.9281], ["O", 0.3548, 0.5045, 0.8137]]}, "structure_after_r2scan": {"lattice_angstrom": [[9.228, 5.328, 0.0], [-9.228, 5.328, 0.0], [0.0, 0.0, 45.201]], "sites_fractional": [["Si", 0.9986, 0.5052, 0.6056], ["Si", 0.162, 0.8327, 0.6054], ["Si", 0.994, 0.9933, 0.6071], ["Si", 0.1665, 0.3349, 0.6065], ["Si", 0.3325, 0.6694, 0.6073], ["Si", 0.3363, 0.1695, 0.6065], ["Si", 0.4995, 0.5029, 0.6074], ["Si", 0.6644, 0.8357, 0.6067], ["Si", 0.4955, 0.9965, 0.6046], ["Si", 0.6652, 0.3291, 0.6085], ["Si", 0.825, 0.6631, 0.607], ["Si", 0.8371, 0.1692, 0.6063], ["C", 0.1667, 0.6685, 0.5923], ["C", 0.3302, 0.0006, 0.5923], ["C", 0.165, 0.1656, 0.5936], ["C", 0.3326, 0.5016, 0.5935], ["C", 0.4973, 0.8322, 0.5918], ["C", 0.5022, 0.3362, 0.5935], ["C", 0.6635, 0.6679, 0.5926], ["C", 0.833, 0.0011, 0.5928], ["C", 0.6662, 0.1651, 0.5931], ["C", 0.8286, 0.4975, 0.5931], ["C", 0.9946, 0.8292, 0.5924], ["C", 0.0012, 0.3375, 0.5927], ["Si", 0.167, 0.667, 0.5506], ["Si", 0.3324, 1.0, 0.5505], ["Si", 0.1662, 0.1662, 0.5512], ["Si", 0.3334, 0.5006, 0.5511], ["Si", 0.4994, 0.8326, 0.5505], ["Si", 0.501, 0.3344, 0.5512], ["Si", 0.666, 0.6667, 0.5509], ["Si", 0.8332, 0.0, 0.5509], ["Si", 0.6669, 0.1666, 0.5509], ["Si", 0.8318, 0.4991, 0.551], ["Si", 0.9986, 0.8323, 0.5507], ["Si", 0.0003, 0.3341, 0.5507], ["C", 0.1667, 0.5, 0.5368], ["C", 0.3333, 0.8333, 0.5368], ["C", 0.1667, 1.0, 0.5368], ["C", 0.3333, 0.3333, 0.5368], ["C", 0.5, 0.6667, 0.5368], ["C", 0.5, 0.1667, 0.5368], ["C", 0.6667, 0.5, 0.5368], ["C", 0.8333, 0.8333, 0.5368], ["C", 0.6667, 1.0, 0.5368], ["C", 0.8333, 0.3333, 0.5368], ["C", 0.0, 0.6667, 0.5368], ["C", 0.0, 0.1667, 0.5368], ["Si", 0.1667, 0.5, 0.4949], ["Si", 0.3333, 0.8333, 0.4949], ["Si", 0.1667, 1.0, 0.4949], ["Si", 0.3333, 0.3333, 0.4949], ["Si", 0.5, 0.6667, 0.4949], ["Si", 0.5, 0.1667, 0.4949], ["Si", 0.6667, 0.5, 0.4949], ["Si", 0.8333, 0.8333, 0.4949], ["Si", 0.6667, 1.0, 0.4949], ["Si", 0.8333, 0.3333, 0.4949], ["Si", 0.0, 0.6667, 0.4949], ["Si", 0.0, 0.1667, 0.4949], ["C", 0.1667, 0.6667, 0.4809], ["C", 0.3333, 0.0, 0.4809], ["C", 0.1667, 0.1667, 0.4809], ["C", 0.3333, 0.5, 0.4809], ["C", 0.5, 0.8333, 0.4809], ["C", 0.5, 0.3333, 0.4809], ["C", 0.6667, 0.6667, 0.4809], ["C", 0.8333, 0.0, 0.4809], ["C", 0.6667, 0.1667, 0.4809], ["C", 0.8333, 0.5, 0.4809], ["C", 0.0, 0.8333, 0.4809], ["C", 0.0, 0.3333, 0.4809], ["Si", 0.1667, 0.6667, 0.4392], ["Si", 0.3333, 0.0, 0.4392], ["Si", 0.1667, 0.1667, 0.4392], ["Si", 0.3333, 0.5, 0.4392], ["Si", 0.5, 0.8333, 0.4392], ["Si", 0.5, 0.3333, 0.4392], ["Si", 0.6667, 0.6667, 0.4392], ["Si", 0.8333, 0.0, 0.4392], ["Si", 0.6667, 0.1667, 0.4392], ["Si", 0.8333, 0.5, 0.4392], ["Si", 0.0, 0.8333, 0.4392], ["Si", 0.0, 0.3333, 0.4392], ["C", 1.0, 0.5, 0.4254], ["C", 0.1667, 0.8333, 0.4254], ["C", 0.0, 0.0, 0.4254], ["C", 0.1667, 0.3333, 0.4254], ["C", 0.3333, 0.6667, 0.4254], ["C", 0.3333, 0.1667, 0.4254], ["C", 0.5, 0.5, 0.4254], ["C", 0.6667, 0.8333, 0.4254], ["C", 0.5, 1.0, 0.4254], ["C", 0.6667, 0.3333, 0.4254], ["C", 0.8333, 0.6667, 0.4254], ["C", 0.8333, 0.1667, 0.4254], ["Si", 1.0, 0.5, 0.3835], ["Si", 0.1667, 0.8333, 0.3835], ["Si", 0.0, 0.0, 0.3835], ["Si", 0.1667, 0.3333, 0.3835], ["Si", 0.3333, 0.6667, 0.3835], ["Si", 0.3333, 0.1667, 0.3835], ["Si", 0.5, 0.5, 0.3835], ["Si", 0.6667, 0.8333, 0.3835], ["Si", 0.5, 1.0, 0.3835], ["Si", 0.6667, 0.3333, 0.3835], ["Si", 0.8333, 0.6667, 0.3835], ["Si", 0.8333, 0.1667, 0.3835], ["C", 0.1667, 0.6667, 0.3695], ["C", 0.3333, 0.0, 0.3695], ["C", 0.1667, 0.1667, 0.3695], ["C", 0.3333, 0.5, 0.3695], ["C", 0.5, 0.8333, 0.3695], ["C", 0.5, 0.3333, 0.3695], ["C", 0.6667, 0.6667, 0.3695], ["C", 0.8333, 0.0, 0.3695], ["C", 0.6667, 0.1667, 0.3695], ["C", 0.8333, 0.5, 0.3695], ["C", 0.0, 0.8333, 0.3695], ["C", 0.0, 0.3333, 0.3695], ["H", 0.1667, 0.6667, 0.3458], ["H", 0.3333, 0.0, 0.3458], ["H", 0.1667, 0.1667, 0.3458], ["H", 0.3333, 0.5, 0.3458], ["H", 0.5, 0.8333, 0.3458], ["H", 0.5, 0.3333, 0.3458], ["H", 0.6667, 0.6667, 0.3458], ["H", 0.8333, 0.0, 0.3458], ["H", 0.6667, 0.1667, 0.3458], ["H", 0.8333, 0.5, 0.3458], ["H", 0.0, 0.8333, 0.3458], ["H", 0.0, 0.3333, 0.3458], ["Si", 0.9967, 0.4976, 0.9998], ["Si", 0.1713, 0.8364, 0.9997], ["Si", 0.0022, 0.9991, 0.9991], ["Si", 0.1673, 0.3325, 0.9986], ["Si", 0.3342, 0.6674, 0.9984], ["Si", 0.3373, 0.1662, 0.0003], ["Si", 0.5037, 0.4988, 0.9993], ["Si", 0.6651, 0.8303, 0.9998], ["Si", 0.5037, 0.0028, 0.0003], ["Si", 0.6673, 0.3336, 0.0013], ["Si", 0.8421, 0.671, 0.0002], ["Si", 0.8337, 0.1654, 0.9997], ["C", 0.1675, 0.6662, 0.0127], ["C", 0.3367, 0.0002, 0.0142], ["C", 0.1679, 0.1667, 0.0129], ["C", 0.3357, 0.5009, 0.0122], ["C", 0.4998, 0.8327, 0.0132], ["C", 0.5013, 0.3341, 0.0144], ["C", 0.6699, 0.6663, 0.0131], ["C", 0.8338, 0.9981, 0.013], ["C", 0.6694, 0.1677, 0.0142], ["C", 0.834, 0.5011, 0.0143], ["C", 0.0054, 0.8365, 0.014], ["C", 0.0011, 0.332, 0.0132], ["Si", 0.167, 0.6666, 0.0551], ["Si", 0.3338, 0.9999, 0.0557], ["Si", 0.1664, 0.1665, 0.0552], ["Si", 0.3336, 0.5002, 0.0549], ["Si", 0.4994, 0.8328, 0.0554], ["Si", 0.5002, 0.3337, 0.0558], ["Si", 0.6671, 0.6663, 0.0553], ["Si", 0.8335, 0.9996, 0.0553], ["Si", 0.6671, 0.1668, 0.0558], ["Si", 0.8334, 0.5003, 0.0558], ["Si", 0.0011, 0.8341, 0.0556], ["Si", 0.0001, 0.3328, 0.0553], ["C", 0.1667, 0.5, 0.0695], ["C", 0.3333, 0.8333, 0.0695], ["C", 0.1667, 1.0, 0.0695], ["C", 0.3333, 0.3333, 0.0695], ["C", 0.5, 0.6667, 0.0695], ["C", 0.5, 0.1667, 0.0695], ["C", 0.6667, 0.5, 0.0695], ["C", 0.8333, 0.8333, 0.0695], ["C", 0.6667, 1.0, 0.0695], ["C", 0.8333, 0.3333, 0.0695], ["C", 0.0, 0.6667, 0.0695], ["C", 0.0, 0.1667, 0.0695], ["Si", 0.1667, 0.5, 0.1114], ["Si", 0.3333, 0.8333, 0.1114], ["Si", 0.1667, 1.0, 0.1114], ["Si", 0.3333, 0.3333, 0.1114], ["Si", 0.5, 0.6667, 0.1114], ["Si", 0.5, 0.1667, 0.1114], ["Si", 0.6667, 0.5, 0.1114], ["Si", 0.8333, 0.8333, 0.1114], ["Si", 0.6667, 1.0, 0.1114], ["Si", 0.8333, 0.3333, 0.1114], ["Si", 0.0, 0.6667, 0.1114], ["Si", 0.0, 0.1667, 0.1114], ["C", 0.1667, 0.6667, 0.1254], ["C", 0.3333, 0.0, 0.1254], ["C", 0.1667, 0.1667, 0.1254], ["C", 0.3333, 0.5, 0.1254], ["C", 0.5, 0.8333, 0.1254], ["C", 0.5, 0.3333, 0.1254], ["C", 0.6667, 0.6667, 0.1254], ["C", 0.8333, 0.0, 0.1254], ["C", 0.6667, 0.1667, 0.1254], ["C", 0.8333, 0.5, 0.1254], ["C", 0.0, 0.8333, 0.1254], ["C", 0.0, 0.3333, 0.1254], ["Si", 0.1667, 0.6667, 0.1671], ["Si", 0.3333, 0.0, 0.1671], ["Si", 0.1667, 0.1667, 0.1671], ["Si", 0.3333, 0.5, 0.1671], ["Si", 0.5, 0.8333, 0.1671], ["Si", 0.5, 0.3333, 0.1671], ["Si", 0.6667, 0.6667, 0.1671], ["Si", 0.8333, 0.0, 0.1671], ["Si", 0.6667, 0.1667, 0.1671], ["Si", 0.8333, 0.5, 0.1671], ["Si", 0.0, 0.8333, 0.1671], ["Si", 0.0, 0.3333, 0.1671], ["C", 1.0, 0.5, 0.1809], ["C", 0.1667, 0.8333, 0.1809], ["C", 0.0, 0.0, 0.1809], ["C", 0.1667, 0.3333, 0.1809], ["C", 0.3333, 0.6667, 0.1809], ["C", 0.3333, 0.1667, 0.1809], ["C", 0.5, 0.5, 0.1809], ["C", 0.6667, 0.8333, 0.1809], ["C", 0.5, 1.0, 0.1809], ["C", 0.6667, 0.3333, 0.1809], ["C", 0.8333, 0.6667, 0.1809], ["C", 0.8333, 0.1667, 0.1809], ["Si", 1.0, 0.5, 0.2228], ["Si", 0.1667, 0.8333, 0.2228], ["Si", 0.0, 0.0, 0.2228], ["Si", 0.1667, 0.3333, 0.2228], ["Si", 0.3333, 0.6667, 0.2228], ["Si", 0.3333, 0.1667, 0.2228], ["Si", 0.5, 0.5, 0.2228], ["Si", 0.6667, 0.8333, 0.2228], ["Si", 0.5, 1.0, 0.2228], ["Si", 0.6667, 0.3333, 0.2228], ["Si", 0.8333, 0.6667, 0.2228], ["Si", 0.8333, 0.1667, 0.2228], ["C", 0.1667, 0.6667, 0.2368], ["C", 0.3333, 0.0, 0.2368], ["C", 0.1667, 0.1667, 0.2368], ["C", 0.3333, 0.5, 0.2368], ["C", 0.5, 0.8333, 0.2368], ["C", 0.5, 0.3333, 0.2368], ["C", 0.6667, 0.6667, 0.2368], ["C", 0.8333, 0.0, 0.2368], ["C", 0.6667, 0.1667, 0.2368], ["C", 0.8333, 0.5, 0.2368], ["C", 0.0, 0.8333, 0.2368], ["C", 0.0, 0.3333, 0.2368], ["H", 0.1667, 0.6667, 0.2604], ["H", 0.3333, 0.0, 0.2604], ["H", 0.1667, 0.1667, 0.2604], ["H", 0.3333, 0.5, 0.2604], ["H", 0.5, 0.8333, 0.2604], ["H", 0.5, 0.3333, 0.2604], ["H", 0.6667, 0.6667, 0.2604], ["H", 0.8333, 0.0, 0.2604], ["H", 0.6667, 0.1667, 0.2604], ["H", 0.8333, 0.5, 0.2604], ["H", 0.0, 0.8333, 0.2604], ["H", 0.0, 0.3333, 0.2604], ["Ho", 0.3228, 0.8575, 0.673], ["O", 0.4812, 0.5206, 0.708], ["Ho", 0.3255, 0.9076, 0.8066], ["O", 0.1535, 0.6939, 0.9109], ["O", 0.4903, 0.1397, 0.7939], ["O", 0.7712, 0.3842, 0.9073], ["Ho", 0.3166, 0.0547, 0.7314], ["O", 0.9543, 0.2034, 0.8118], ["O", 0.658, 0.3092, 0.6454], ["O", 0.887, 0.6251, 0.7515], ["Ho", 0.5209, 0.3617, 0.6757], ["Ho", 0.9125, 0.2126, 0.862], ["O", 0.821, 0.5581, 0.8501], ["O", 0.8234, 0.1534, 0.9631], ["Ho", 0.714, 0.5101, 0.9361], ["Ho", 0.012, 0.3685, 0.6716], ["O", 0.8122, 0.6515, 0.6431], ["O", 0.5753, 0.6813, 0.8558], ["O", 0.6021, 0.4959, 0.7868], ["Ho", 0.6745, 0.1829, 0.9328], ["O", 0.6545, 0.8216, 0.9634], ["Ho", 0.8152, 0.7656, 0.8647], ["O", 0.8631, 0.6824, 0.964], ["Ho", 0.8618, 0.591, 0.8005], ["O", 0.0783, 0.2361, 0.7032], ["O", 0.3222, 0.8728, 0.7585], ["Ho", 0.4009, 0.2805, 0.8016], ["O", 0.2678, 0.2114, 0.7614], ["O", 0.5946, 0.7419, 0.7584], ["O", 0.9861, 0.4891, 0.9641], ["Ho", 0.1068, 0.4456, 0.8045], ["O", 0.3251, 0.2189, 0.7018], ["O", 0.0805, 0.4422, 0.8561], ["O", 0.9963, 0.9907, 0.9623], ["O", 0.1629, 0.3318, 0.6434], ["O", 0.2036, 0.036, 0.8198], ["O", 0.1561, 0.4763, 0.7553], ["Ho", 0.1612, 0.6719, 0.7362], ["O", 0.7869, 0.1055, 0.9017], ["O", 0.9998, 0.5205, 0.6422], ["Ho", 0.8216, 0.9805, 0.9356], ["O", 0.3134, 0.8698, 0.8554], ["O", 0.1543, 0.8259, 0.6421], ["O", 0.6683, 0.4161, 0.7141], ["O", 0.5439, 0.4562, 0.9014], ["O", 0.3473, 0.1803, 0.6429], ["Ho", 0.3115, 0.2875, 0.9334], ["O", 0.822, 0.7878, 0.8116], ["O", 0.104, 0.6626, 0.8105], ["O", 0.8459, 0.3843, 0.7863], ["O", 0.4834, 0.9879, 0.6409], ["Ho", 0.2695, 0.3666, 0.7306], ["O", 0.3068, 0.4805, 0.9082], ["Ho", 0.6442, 0.3507, 0.8692], ["Ho", 0.9908, 0.0159, 0.8132], ["O", 0.006, 0.5339, 0.7025], ["O", 0.1719, 0.338, 0.9618], ["O", 0.4979, 0.5082, 0.6443], ["Ho", 0.5666, 0.6959, 0.8062], ["Ho", 0.5085, 0.6873, 0.6729], ["Ho", 0.259, 0.0415, 0.8696], ["Ho", 0.659, 0.1113, 0.6701], ["O", 0.351, 0.7218, 0.707], ["Ho", 0.3564, 0.8738, 0.9316], ["Ho", 0.7039, 0.1549, 0.7994], ["Ho", 0.9781, 0.6801, 0.6706], ["O", 0.3468, 0.1694, 0.9648], ["O", 0.6553, 0.8396, 0.6422], ["O", 0.6655, 0.3333, 0.965], ["O", 0.6713, 0.9258, 0.6999], ["Ho", 0.3891, 0.4733, 0.8642], ["O", 0.7852, 0.7677, 0.9137], ["O", 0.4757, 0.0392, 0.704], ["O", 0.041, 0.8291, 0.8777], ["O", 0.5112, 0.8338, 0.9079], ["O", 0.8283, 0.2416, 0.7024], ["O", 0.1579, 0.8584, 0.7052], ["O", 0.5116, 0.0099, 0.9639], ["Ho", 0.6586, 0.5845, 0.7426], ["O", 0.181, 0.8464, 0.9633], ["O", 0.4766, 0.0801, 0.8977], ["O", 0.8516, 0.1863, 0.6429], ["Ho", 0.0906, 0.662, 0.8633], ["O", 0.5373, 0.9001, 0.8145], ["Ho", 0.5248, 0.8834, 0.7384], ["Ho", 0.547, 0.9543, 0.8675], ["Ho", 0.0341, 0.8481, 0.9298], ["O", 0.3341, 0.6701, 0.9604], ["O", 0.7273, 0.0825, 0.7556], ["Ho", 0.8322, 0.3976, 0.7358], ["O", 0.5111, 0.4966, 0.9621], ["O", 0.9228, 0.0095, 0.8564], ["O", 0.4151, 0.2842, 0.8516], ["O", 0.9916, 0.9813, 0.6431], ["O", 0.3359, 0.6796, 0.6442], ["O", 0.1811, 0.0811, 0.9102], ["Ho", 0.1423, 0.5072, 0.9342], ["Ho", 0.1596, 0.15, 0.6661], ["O", 0.702, 0.1856, 0.8486], ["Ho", 0.86, 0.0812, 0.7218], ["Ho", 0.5224, 0.6589, 0.9278], ["O", 0.3389, 0.4824, 0.8151]]}, "definitions": "The barrier for holes is the channel's valence edge less the insulator's, and that for electrons is the insulator's conduction edge less the channel's. By our own rule, the glass's valence edge passes over one filled level for every 20 anions, which in oxides usually puts it 0.2 to 0.7 eV under the highest, and with nitrogen can put it further. Its conduction edge passes over up to as many empty levels that are spread over fewer than ten atoms.", "notes_on_the_results": {"caveats": ["Half or more of this design's stacks partly crystallised, so its mean barriers aren't those of a wholly amorphous insulator."]}, "run_times": ["r²SCAN and HSE06 on the channel's crystal in our DFT code (8 atoms): 8 s on 16 vCPUs (Intel Xeon).", "melt, quench and vibrations of the glass with PET-MAD, 6 runs (95 atoms): 888 to 1,069 s each on 4 vCPUs (Intel Xeon).", "r²SCAN relaxation of the glass in our DFT code, 6 runs (95 atoms): 86 to 418 s each on 16 vCPUs (AMD EPYC).", "levels of the glass in our DFT code, once with HSE06 and twice with dielectric-dependent PBE0, 6 runs (95 atoms): 182 to 625 s each on 16 vCPUs (AMD EPYC, Intel Xeon).", "melt and quench of the insulator on the channel with PET-MAD, 10 runs (270 atoms): 905 to 1,355 s each on 16 vCPUs (AMD EPYC, Intel Xeon).", "r²SCAN relaxation of the stack in our DFT code, 10 runs (366 atoms): 257 to 642 s each on 16 vCPUs (AMD EPYC, Intel Xeon)."]}